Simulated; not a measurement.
{"formula": "AgAl3As2Te2", "space_group": "P-4m2", "property": "point defect", "of": {"defect": "Sr on Ag's site"}, "method": {"name": "r²SCAN+rVV10 supercell at one k-point, searched from several starting structures in PBEsol, corrected for its size, and set against HSE06's band edges", "program": "VASP 6.6.1, with our DFT code for the band edges and the permittivity, and pydefect 0.10.1 for the correction"}, "notes": ["Charges from +1 to −1 were calculated, in a supercell of 64 atoms whose images lie 11.7 Å apart. There, at one mean-value k-point, away from Γ, VASP relaxed eleven defect structures with PBEsol, and then, with r²SCAN+rVV10, the best at each charge that the defect held. A relaxation stops, often at its first step in the second functional, once it is predicted to gain under 4 meV more in the first or 8 meV in the second, and that gain is counted. One that runs out of steps may have up to 50 meV left. The size correction (after Kumagai and Oba) uses a static permittivity of 9.8.", "Only the nearest neighbours are listed, so longer bonds may be left out.", "The remaining notes are on the crystal's structure and ground state.", "r²SCAN+rVV10 puts Cu's and Ag's filled d levels too high, so such a compound's gap is typically 0.6 to 1.1 eV too narrow, and can close."], "caution": "Some of these results are doubtful; see the notes after them.", "values": {"host_band_gap_eV": 1.53, "stable_charges": [1, 0], "transition_levels": [{"charges": "+1/0", "above_valence_band_eV": 1.48, "below_conduction_band_eV": 0.06, "kind": "shallow donor"}], "formation_energy_with_fermi_level_at_valence_band_top_eV": {"+1": 1.31, "0": 2.79}, "formation_energy_with_fermi_level_in_mid_gap_eV": 2.08, "growth_for_these_energies": {"favours_the_defect": "most", "chemical_potentials_from_elements_at_0_K_eV": {"Sr": -3.81, "Ag": 0.0}, "in_equilibrium_with": ["the phases into which the crystal would decompose, in its place", "elemental Ag", "solid AgAlTe₂ from the Materials Project", "solid SrAl₂Te₄ (structure by analogy)"]}}, "structure": {"cell": {"a": 4.123, "c": 12.369}, "sites": [["Ag", "1a", 0, 0, 0], ["Al", "1d", 0, 0, 0.5], ["Al", "2f", 0.5, 0.5, 0.2775], ["As", "2g", 0, 0.5, 0.3886], ["Te", "2g", 0, 0.5, 0.8522]], "relaxed_in": "r²SCAN+rVV10", "starting_structure": "a calculated one, made by putting other elements into a structure from the Materials Project or the Crystallography Open Database and relaxing it with the learned potential PET-OMat"}, "ground_state": {"method": "r²SCAN+rVV10", "program": "our DFT code", "energy_above_hull_meV_per_atom": 32, "magnetic_order": "none"}, "notes_on_the_results": {"notes": ["Aligned by the mean electrostatic potential, HSE06's valence-band top lies 0.30 eV below r²SCAN+rVV10's, and its conduction-band bottom 0.13 eV above r²SCAN+rVV10's, whose gap is 1.10 eV with the supercell's settings. These values leave out spin–orbit coupling, which narrows the ground state's gap by 0.03 eV. Unless it is said below, a deep level stays put while those edges move, so its depth changes by that edge's shift.", "The level (+1/0) is shallow: no deeper state of its electron was found by a search that began in PBEsol, and a hydrogen-like model with a calculated band mass of 0.4 free-electron masses binds it by roughly 0.057 eV.", "At a charge of +1, it has 4 Te at 3.03 to 3.16 Å and 1 Ag at 3.69 Å, where Ag had 4 Te at 2.76 Å, and lies 0.6 Å off the site.", "These energies put the crystal 32 meV per atom above its competing phases of other formulas, so it is taken as level with them, which narrows the chemical potentials' range or fixes them.", "At a charge of −1 the extra electrons spread widely from each of the search's usual starting structures that settled in PBEsol, whose conduction band lies too low. So four distorted starting structures were relaxed again at a k-point where that band lies 0.35 eV higher. None gave a settled structure with those electrons localised in the gap. A DX centre isn't ruled out."], "on_the_method": {"known_error": "Twenty donors' levels were 0.15 eV from measured ones on average, but the seven deeper than 0.1 eV were 0.4 off and the worst 1.4; formation energies were 0.5 eV off for Schottky and Frenkel pairs, nearly all in halides, and a like calculation of neutral oxygen vacancies was 0.8 eV off."}}, "run_times": {"this_property": ["Our DFT code, r²SCAN single point, 2 runs (8 atoms): 10 s (50 k-points) and 10 s (243 k-points) on 4 vCPUs.", "Our DFT code, r²SCAN single point with band energies, 2 runs (8 atoms, 50 k-points): 9 s (bands at 10 k-points) and 12 s (bands at 42 k-points) on 4 vCPUs (AMD EPYC).", "Our DFT code, HSE06 single point with band energies (8 atoms, 147 k-points, bands at 3 k-points): 1.8 min on 16 vCPUs (AMD EPYC).", "Our DFT code, r²SCAN single point with band energies (8 atoms, 147 k-points, bands at 4 k-points): 8 s on 4 vCPUs (AMD EPYC).", "Our DFT code, r²SCAN DFPT Γ-point phonons, permittivity and Born charges with their ground state (8 atoms, 128 k-points, 432-point k-mesh for the density and further k-points of its own for the field's response): 54 s on 16 vCPUs (AMD EPYC).", "pydefect, finite-size charge corrections, 9 runs: 2 to 3 s each on 4 vCPUs (AMD EPYC), summing to 20 s.", "Its runs, timed or not, include those on the perfect crystal, and any on an element, but not those behind its hull of competing phases."]}}